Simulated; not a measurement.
{"conductor": "MoSi2 (C11b)", "space_group": "I4/mmm (139)", "shape": "a free-standing (110) film", "atoms_in_the_bare_cut's_repeat": "Mo8Si16", "cover_on_the_upper_face": "H", "nominal_thickness_nm_at_r²SCAN's_lattice": 1.81, "series": ["The (110) films of MoSi2 (C11b), with H on the upper face", "Covers on the 1.81 nm (110) film of MoSi2 (C11b)"], "about": "The ballistic conductance counts the channels that are open along the current, with the atoms at rest. It's the most that this perfect periodic structure could pass, with ideal contacts, and isn't a resistivity: a real line conducts far less once it's longer than a mean free path, and roughness can scatter its surface's states most.", "method": "Plane-wave PAW DFT in VASP, in r²SCAN, PBEsol and RPBE, at 450 eV, with the datasets H, Si and Mo_pv, about 13 Å of vacuum and no dipole correction. The structure is r²SCAN's, and in PBEsol and RPBE it's scaled evenly to that method's own bulk volume, without being relaxed again. The self-consistent run, which gives the work function, has a Gaussian smearing of 0.06 eV, and k-points that span 60 Å or more. In its fixed potential we took the bands and their slopes at 661 k-points in r²SCAN, on a mesh that is 2 times as fine near the Fermi level. Our own script then continued each level linearly across its cell of that mesh, found the chemical potential at 300 K, and averaged the number of open channels over the electrons' energies. The bulk's values are calculated likewise, along the same direction. The nominal thickness is that of a layer that holds the conductor's atoms at the bulk's mean volume for an atom. The adsorption energy is over the bare film and half of a molecule of H2, at 0 K and with no zero-point energy, so a negative one binds. 1 fΩ m² is 10⁻¹⁵ Ω m², and one quantum is 77.5 µS.", "structure_found_by": "It's a flat cut through the crystal. It keeps r²SCAN's bulk lattice along its plane, in the shortest repeat. PBEsol relaxed all its atoms, both as cut and from a shaken start with no symmetry. The shaken one ended no lower, to within 8 meV, so r²SCAN then relaxed the other. Longer repeats and other packings weren't searched, so it needn't be the lowest form, and a real film might reconstruct or break up. One H atom in each repeat was then set on the upper face at 6 places in turn, and the whole film was shaken and relaxed in PBEsol. Those ended up to 0.72 eV apart, and r²SCAN relaxed the lowest, in any symmetry that it nearly had and that cost it no energy. Other coverages, other orders and starts beneath the face weren't tried. The cover has one atom in each repeat of the bare film, or 5.6 per nm². It's perfectly ordered, so it changes the bands but scatters nothing. Its atoms lie 4.5 Å apart, in rows that are 3.9 Å apart and run at 60° to [1-1-1] and 60° to [1-10]. r²SCAN's relaxation has 0.1 eV of smearing, and k-points that span 40 Å or more. With those it also tried a start with parallel moments and one with mixed signs. No moment of 0.1 μB stayed that lowers the cell by 3 meV, so the final runs start with no spin.", "tests": "Our sums gave free electrons' exact conductance within 1% in one, two and three dimensions, but they can miscount at a node or a small gap, usually upwards, unless the mesh there is very fine. Several metals' bulk conductances are within about 1% of those that a second code, our DFT code, gave by another method, and CoSi's and CuAl2's within 3%. A finer mesh moved most tested bulks' by at most about 1%. In seven films, of Cu, Ru, Mo, NiAl, MoP, CoSi and NbAs, a cutoff of 600 eV, 5 Å more vacuum, denser k-points or a finer mesh for the bands moved r²SCAN's conductance by at most 1.1%, its excess energy by 0.4% and its work function by 0.03 eV (0.7%). ", "lab_check": "The conductance hasn't been checked against measurements. The work functions missed our check, on 24 clean faces of ten elements, in films of 1.5 nm or more, against Derry, Kern and Worth's recommended values (as arXiv:1902.07811 quotes them). On average r²SCAN's were 0.28 eV (5.9%) off, PBEsol's 0.20 eV (4.2%) and RPBE's 0.41 eV (8.7%), mostly too low, where our mark was 5%. Their changes between faces were 38 to 43% off, against a mark of 35%, though about 89% had the right sign.", "results": {"r²SCAN": {"ballistic_conductance_along": {"[1-1-1]": {"in_quanta_of_2e2_over_h_per_nm_of_width": 5.27, "per_area_of_the_cross_section_per_fOhm_m2": 0.225, "the_bulk's_per_fOhm_m2": 0.135, "over_the_bulk's": 1.67, "over_the_bare_film's": 0.824, "quanta_with_the_chemical_potential_shifted_by_eV": {"-0.2": 7.59, "-0.1": 5.99, "+0.1": 5.82, "+0.2": 6.08}, "conductivity_over_the_bulk's_if_all_states_had_one_lifetime": 1.24}, "[1-10]": {"in_quanta_of_2e2_over_h_per_nm_of_width": 5.13, "per_area_of_the_cross_section_per_fOhm_m2": 0.219, "the_bulk's_per_fOhm_m2": 0.113, "over_the_bulk's": 1.95, "over_the_bare_film's": 0.829, "quanta_with_the_chemical_potential_shifted_by_eV": {"-0.2": 7.22, "-0.1": 5.41, "+0.1": 6.74, "+0.2": 7.83}, "conductivity_over_the_bulk's_if_all_states_had_one_lifetime": 1.67}}, "density_of_states_at_the_chemical_potential_per_eV_and_atom_of_the_conductor": 0.179, "the_bulk's_density_of_states": 0.0679, "mean_of_the_two_faces'_work_functions_eV": 4.82, "adsorption_energy_eV_per_atom": -0.26}, "PBEsol": {"lengths_scaled_by": 0.9975, "ballistic_conductance_along": {"[1-1-1]": {"in_quanta_of_2e2_over_h_per_nm_of_width": 5.86, "per_area_of_the_cross_section_per_fOhm_m2": 0.251, "the_bulk's_per_fOhm_m2": 0.156, "over_the_bulk's": 1.61, "over_the_bare_film's": 0.802, "quanta_with_the_chemical_potential_shifted_by_eV": {"-0.2": 8.17, "-0.1": 6.5, "+0.1": 6.19, "+0.2": 6.33}, "conductivity_over_the_bulk's_if_all_states_had_one_lifetime": 1.17}, "[1-10]": {"in_quanta_of_2e2_over_h_per_nm_of_width": 5.95, "per_area_of_the_cross_section_per_fOhm_m2": 0.255, "the_bulk's_per_fOhm_m2": 0.122, "over_the_bulk's": 2.1, "over_the_bare_film's": 0.777, "quanta_with_the_chemical_potential_shifted_by_eV": {"-0.2": 7.97, "-0.1": 5.85, "+0.1": 7.21, "+0.2": 7.99}, "conductivity_over_the_bulk's_if_all_states_had_one_lifetime": 1.72}}, "density_of_states_at_the_chemical_potential_per_eV_and_atom_of_the_conductor": 0.217, "the_bulk's_density_of_states": 0.0801, "mean_of_the_two_faces'_work_functions_eV": 4.87, "adsorption_energy_eV_per_atom": -0.39}, "RPBE": {"lengths_scaled_by": 1.0085, "ballistic_conductance_along": {"[1-1-1]": {"in_quanta_of_2e2_over_h_per_nm_of_width": 5.63, "per_area_of_the_cross_section_per_fOhm_m2": 0.239, "the_bulk's_per_fOhm_m2": 0.145, "over_the_bulk's": 1.64, "over_the_bare_film's": 0.821, "quanta_with_the_chemical_potential_shifted_by_eV": {"-0.2": 8.26, "-0.1": 6.41, "+0.1": 5.98, "+0.2": 6.16}, "conductivity_over_the_bulk's_if_all_states_had_one_lifetime": 1.18}, "[1-10]": {"in_quanta_of_2e2_over_h_per_nm_of_width": 5.59, "per_area_of_the_cross_section_per_fOhm_m2": 0.237, "the_bulk's_per_fOhm_m2": 0.116, "over_the_bulk's": 2.05, "over_the_bare_film's": 0.824, "quanta_with_the_chemical_potential_shifted_by_eV": {"-0.2": 8.06, "-0.1": 5.8, "+0.1": 6.82, "+0.2": 7.65}, "conductivity_over_the_bulk's_if_all_states_had_one_lifetime": 1.7}}, "density_of_states_at_the_chemical_potential_per_eV_and_atom_of_the_conductor": 0.219, "the_bulk's_density_of_states": 0.0802, "mean_of_the_two_faces'_work_functions_eV": 4.71, "adsorption_energy_eV_per_atom": -0.13}}, "agreement_on_the_conductance_per_area": {"[1-1-1]": {"range_across_methods_as_percent_of_their_mean": 11, "it_is": "above the bulk's in every method"}, "[1-10]": {"range_across_methods_as_percent_of_their_mean": 15, "it_is": "above the bulk's in every method"}}, "inside_the_film": {"about": "In r²SCAN. The shares of the conductance along [1-1-1] weigh each state by its projections on the atoms' spheres, which favour d orbitals.", "layers": 8, "spacings_of_the_top_layers_in_the_bulk_and_here_A": [[2.265, 2.255], [2.265, 2.274], [2.265, 2.265]], "the_cover": {"atoms_per_nm2": 5.6, "height_over_the_conductor's_highest_atom_A": 1.69, "bonds_within_1.25_times_its_shortest_A": {"Mo": [1.74]}, "percent_of_the_conductance": 0.2}, "percent_of_the_conductance_by_layer_from_the_top": [["MoSi2", 41.5], ["MoSi2", 3.7], ["MoSi2", 3.3], ["MoSi2", 3.7], ["MoSi2", 4.0], ["MoSi2", 4.3], ["MoSi2", 5.0], ["MoSi2", 34.3]]}, "structure_in_r²SCAN": {"repeat_A": [[4.5187, 0.0, 0.0], [2.2478, 3.9199, 0.0]], "currents'_directions": {"[1-1-1]": [1.0, 0.0, 0.0], "[1-10]": [0.501, -0.865, 0.0]}, "atoms_A": [["Si", 1.13, 0.564, 7.495], ["Si", 5.695, 3.208, 7.495], ["Mo", 3.412, 1.886, 7.567], ["Si", 4.524, 2.53, 9.725], ["Si", 2.3, 1.242, 9.725], ["Mo", 0.029, -0.074, 9.761], ["Si", 1.149, 0.575, 12.011], ["Si", 5.675, 3.197, 12.011], ["Mo", 3.412, 1.886, 12.006], ["Si", 4.529, 2.533, 14.276], ["Si", 2.296, 1.239, 14.276], ["Mo", 0.029, -0.074, 14.263], ["Si", 1.144, 0.572, 16.545], ["Si", 5.681, 3.201, 16.545], ["Mo", 3.412, 1.886, 16.522], ["Si", 4.528, 2.533, 18.811], ["Si", 2.296, 1.24, 18.811], ["Mo", 0.029, -0.074, 18.782], ["Si", 1.148, 0.574, 21.093], ["Si", 5.677, 3.198, 21.093], ["Mo", 3.412, 1.886, 21.04], ["Si", 4.506, 2.52, 23.349], ["Si", 2.318, 1.253, 23.349], ["Mo", 0.029, -0.074, 23.295], ["H", 2.277, 3.846, 25.039]]}, "run_times": ["r²SCAN relaxation of a bulk crystal, in VASP, 2 runs (3 atoms): 66 to 120 s each on 16 vCPUs (AMD EPYC).", "r²SCAN bands of a bulk crystal, in VASP (3 atoms): 1,870 s on 32 vCPUs (AMD EPYC).", "PBEsol relaxation of a bulk crystal, in VASP, 2 runs (3 atoms): 22 to 82 s each on 16 vCPUs (AMD EPYC).", "PBEsol bands of a bulk crystal, in VASP (3 atoms): 636 s on 32 vCPUs (AMD EPYC).", "RPBE relaxation of a bulk crystal, in VASP, 2 runs (3 atoms): 21 to 88 s each on 16 vCPUs (AMD EPYC).", "RPBE bands of a bulk crystal, in VASP (3 atoms): 575 s on 32 vCPUs (AMD EPYC).", "PBEsol relaxation of a film, in VASP, 9 runs (24 to 25 atoms): 186 to 1,255 s each on 32 vCPUs (AMD EPYC).", "r²SCAN relaxation of a film, in VASP, 2 runs (24 to 25 atoms): 1,114 to 1,256 s each on 32 vCPUs (AMD EPYC).", "r²SCAN single point of a film, in VASP, 5 runs (24 to 25 atoms): 448 to 1,878 s each on 32 vCPUs (AMD EPYC, Intel Xeon).", "r²SCAN bands of a film, in VASP, 2 runs (24 to 25 atoms): 6,973 to 8,916 s each on 32 vCPUs (AMD EPYC, Intel Xeon).", "r²SCAN single point of a bulk crystal, in VASP (3 atoms): 159 s on 16 vCPUs (Intel Xeon).", "PBEsol bands of a film, in VASP, 2 runs (24 to 25 atoms): 1,037 to 3,851 s each on 32 vCPUs (AMD EPYC).", "PBEsol single point of a bulk crystal, in VASP (3 atoms): 127 s on 16 vCPUs (AMD EPYC).", "RPBE bands of a film, in VASP, 2 runs (24 to 25 atoms): 1,178 to 1,369 s each on 32 vCPUs (AMD EPYC, Intel Xeon).", "RPBE single point of a bulk crystal, in VASP (3 atoms): 90 s on 16 vCPUs (Intel Xeon).", "PBEsol relaxation of a film, in VASP, which ended unfinished, 4 runs (25 atoms): 2,162 to 3,223 s each on 32 vCPUs (AMD EPYC, Intel Xeon).", "r²SCAN relaxation of a molecule, in VASP, 2 runs (2 atoms): 26 to 31 s each on 16 vCPUs (AMD EPYC).", "r²SCAN single point of a molecule, in VASP (2 atoms): 12 s on 16 vCPUs (AMD EPYC).", "PBEsol single point of a film, in VASP (24 atoms): 250 s on 32 vCPUs (Intel Xeon).", "PBEsol relaxation of a molecule, in VASP, 2 runs (2 atoms): 6 to 11 s each on 16 vCPUs (AMD EPYC, Intel Xeon).", "PBEsol single point of a molecule, in VASP (2 atoms): 7 s on 16 vCPUs (AMD EPYC).", "RPBE single point of a film, in VASP (24 atoms): 228 s on 32 vCPUs (AMD EPYC).", "RPBE relaxation of a molecule, in VASP, 2 runs (2 atoms): 6 to 25 s each on 16 vCPUs (AMD EPYC).", "RPBE single point of a molecule, in VASP (2 atoms): 8 s on 16 vCPUs (AMD EPYC)."]}